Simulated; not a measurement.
{"formula": "Yb(SeO3)F", "space_group": "P2_1/c", "property": "refractive index and optical absorption", "method": {"name": "r²SCAN by independent particles, moved to HSE06's gap, without excitons, local fields, phonons or spin–orbit coupling", "program": "dft", "known_error": "We have no test on compounds of ytterbium, and in our tests on 54 other crystals with direct gaps over 1.2 eV, it missed the refractive index measured below the gap by 3% on average."}, "notes": ["Spin–orbit coupling, which is left out, splits a partly filled f shell, and may change the gap and this spectrum markedly.", "The onsets share the error of HSE06's gap. We have no test on such magnets, and in our tests on 44 magnetic insulators of 3d metals HSE06 missed the measured gap by 0.7 eV on average.", "The remaining notes are on the crystal's structure and ground state.", "r²SCAN binds trivalent Yb too weakly, by about 0.6 eV for each Yb atom beyond its usual error, and divalent YbCl₂ by 0.4, in our tests against measurement. It also puts Yb's filled 4f levels too high, which narrows the gap of a compound of divalent Yb or closes it.", "Beside the open 4f shell of trivalent Ce, Eu or Yb, the gap in r²SCAN usually opens at the 4f levels, and was 4 to 8 times too narrow in our tests on five oxides.", "r²SCAN can choose the wrong magnetic order, or give one to a crystal that really has none."], "caution": "Some of these results are doubtful; see the notes after them.", "values": {"refractive_index_at_long_wavelengths": 1.8, "electronic_permittivity": 3.23, "refractive_index_at_589_nm": 1.82, "refractive_index_at_589_nm_by_polarisation": {"nearly perpendicular to the ab plane": 1.76, "along b": 1.82, "at 10° from a": 1.89}, "birefringence_at_long_wavelengths": 0.129, "birefringence_at_589_nm": 0.133, "abbe_number": 43, "onset_of_direct_absorption_at_1_per_μm_eV": 4.02, "onset_above_band_gap_eV": 0.04, "onset_of_direct_absorption_at_10_per_μm_eV": 4.14, "direct_absorption_at_589_nm_per_μm": 0, "efficiency_of_an_ideal_solar_cell_0.5_μm_thick_by_direct_absorption_percent": 0.0}, "structure": {"cell": {"a": 6.512, "b": 6.893, "c": 7.083, "beta": 98.63}, "sites": [["Yb", "4e", 0.1378, 0.1364, 0.3256], ["Se", "4e", 0.353, 0.6188, 0.2896], ["O", "4e", 0.1776, 0.6941, 0.7792], ["O", "4e", 0.1745, 0.0295, 0.6469], ["O", "4e", 0.4828, 0.1845, 0.3615], ["F", "4e", 0.1632, 0.1205, 0.0243]], "relaxed_in": "r²SCAN", "starting_structure": "a calculated one from the Materials Project"}, "ground_state": {"method": "r²SCAN", "program": "dft", "energy_above_hull_meV_per_atom": 0, "magnetic_order": "ferromagnetic", "kind_of_order_is_decided_in_this_method": false}, "notes_on_the_results": {"notes": ["The shift to HSE06's gap, of 3.40 eV, is probably set by d or f levels. It would then be false for the other transitions, and this spectrum far from the real one.", "Every transition is moved up by 3.40 eV, which makes the least direct gap 4.01 eV, as in HSE06. The band gap in HSE06 is 3.98 eV, and without phonons nothing is absorbed between the two.", "The transition across r²SCAN's least direct gap, at Γ, is forbidden or nearly so: its Kane energy 2|p|²/m is under 0.01 eV. No transition at that point up to 3.0 eV higher has a mean Kane energy of 1 eV.", "The polarisations' onsets lie close together: their spread, from where one reaches 1 per μm to where all do, is 0.07 eV.", "Up to 11 eV, the mean ε₂, smoothed, has peaks of 0.99 at 4.2 eV, 0.60 at 5.3 eV and 3.7 at 10.1 eV.", "The shift exceeds the gap that it corrects, so the strength of the absorption near the edge is uncertain. Where that absorption is strong, the index is uncertain too, even at long wavelengths. In a magnet one shift for all transitions is crude, and those within an ion's own shell, which colour many such crystals, are missing. Local fields, which are strong in a molecule or a molecular ion, would lower the index most along its bonds, and can halve the birefringence. r²SCAN misplaces the f levels of Yb, so the transitions from or to them are unreliable.", "The remaining notes are on the crystal's structure and ground state.", "The magnetic order is undecided, since the lowest states are too close to rank with confidence.", "The gap depends on the order: in r²SCAN and on the same k-points, another state, with opposed spins and no net moment, has a gap that is 0.09 eV wider."]}, "run_times": {"this_property": ["HSE06 single point (24 atoms, 24 k-points, spin-polarised): 9.3 min on 16 vCPUs (AMD EPYC).", "r²SCAN single point with independent-particle optics, 2 runs (24 atoms, 126 k-points, spin-polarised): 2.9 min (1 k-point for the optics, 51 empty bands) and 32 min (89 empty bands) on 16 vCPUs (AMD EPYC).", "Together these used 12 vCPU-hours."]}}